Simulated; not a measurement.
{"formula": "Pd12Au3Ga", "space_group": "P4/mmm", "property": "orbital make-up of the electronic states", "method": {"name": "r²SCAN, with Löwdin's projections of the states", "program": "our DFT code", "known_error": "In our tests on 61 crystals, our DFT code and VASP agreed within 0.05 eV on a centre and 1 point on a share nine times in ten, but another choice of orbitals often changes a share by 10 to 60% of itself, and typically moves a centre by 0.1 eV, or by 0.3 for an early metal's d and 0.7 for a metal's p."}, "notes": ["Our DFT code projects the states on free atoms' orbitals, made orthogonal by Löwdin's method, and our own script averages over energy, so counts and shares are approximate.", "A shell's centre is the mean energy of the middle 80% of its filled states, over all its element's atoms, and its marks are the means around their 10% and 90% points. Its count includes its share of the bonds, so a formally empty shell has one too.", "Energies are from the Fermi level, and states are counted down to −12 eV, or −17 for Ga 4s and Ga 4p. A shell may have gaps between its marks, so its centre is a mean and needn't be a level. Weight in a distant band can pull a mark far out, and the centre too.", "Densities of states are of both spins, and are converged to about 5%, except beside narrow peaks and in dips. Those at the Fermi level are averaged over about 0.1 eV, so beside a steep edge they take in its tail.", "The rest of the states lies in shells that aren't named, such as most elements' outer s, or in no orbital, as between the atoms. Most metals' empty p shells aren't projected on, so their neighbours' counts and shares take in part of that weight.", "These states are calculated without spin–orbit coupling, which would split Au 5d."], "caution": "The crystal's structure or ground state is in some doubt; see the notes after the results.", "values": {"filled_shells": {"Pd 4d": {"electrons_per_atom": 9.3, "centre_eV": -2.4, "lower_mark_eV": -4.7, "upper_mark_eV": -0.5}, "Au 5d": {"electrons_per_atom": 9.7, "centre_eV": -4.02, "lower_mark_eV": -5.3, "upper_mark_eV": -1.2}, "Ga 4s": {"electrons_per_atom": 1.2, "centre_eV": -6.96, "lower_mark_eV": -8.5, "upper_mark_eV": -1.6}, "Ga 4p": {"electrons_per_atom": 2.0, "centre_eV": -3.91, "lower_mark_eV": -5.7, "upper_mark_eV": -1.4}}, "states_at_the_fermi_level_per_eV_per_atom": 1.02, "mean_states_per_eV_per_atom_in_ranges_from_the_fermi_level": {"−1.5 to 0 eV": 1.74, "−0.3 to 0 eV": 1.26, "0 to 0.3 eV": 0.72, "0 to 1.5 eV": 0.36}, "shares_at_the_fermi_level_percent": {"Pd 4d": 87, "Au 5d": 3, "Ga 4p": 1, "Ga 4s": 1, "the rest": 8}, "states_at_the_fermi_level_per_eV_per_atom_of_its_element": {"Pd 4d": 1.18, "Au 5d": 0.16, "Ga 4s": 0.12, "Ga 4p": 0.18}}, "structure": {"cell": {"a": 3.972, "c": 15.525}, "sites": [["Pd", "1a", 0, 0, 0], ["Pd", "1b", 0, 0, 0.5], ["Pd", "2g", 0, 0, 0.2542], ["Pd", "4i", 0, 0.5, 0.1272], ["Pd", "4i", 0, 0.5, 0.3826], ["Au", "1c", 0.5, 0.5, 0], ["Au", "2h", 0.5, 0.5, 0.2546], ["Ga", "1d", 0.5, 0.5, 0.5]], "relaxed_in": "r²SCAN", "starting_structure": "a calculated one from the Alexandria database"}, "ground_state": {"method": "r²SCAN", "program": "our DFT code", "energy_above_hull_meV_per_atom": 9, "magnetic_order": "ferromagnetic", "kind_of_order_is_decided_in_this_method": false}, "notes_on_the_results": {"notes": ["Within 1.5 eV of the Fermi level the density of states, per eV and atom and averaged over about 0.1 eV, is highest (2.11) at −1.40 eV. Within 1.5 eV of the Fermi level it is lowest (0.20) at +0.60 eV.", "The remaining notes are on the crystal's structure and ground state.", "DFT often gives a metal weak moments that the real one lacks, so this one's may not be real."]}, "run_times": {"this_property": ["Our DFT code, r²SCAN single point with density of states, 3 runs (16 atoms, 1,445-point k-mesh for the density of states, spin-polarised): from 85 s (243 k-points) to 3.4 min (784 k-points) on 16 vCPUs (AMD EPYC), summing to 6.5 min."]}}